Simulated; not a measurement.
{"formula": "ThSiO4", "space_group": "I4_1/amd", "property": "Bader charges", "method": {"name": "r²SCAN, with Bader's analysis of the density", "program": "our DFT code", "known_error": "In our tests on over 100 crystals, our DFT code's and VASP's mean charges of an element differed by 0.01 e in the median, and by about 0.3 e at most, in perchlorates, where our DFT code's match a calculation with all the electrons."}, "notes": ["A Bader charge is not an oxidation state: in a salt it's usually smaller, and in an alloy it also counts how the atoms share the space.", "Our own script averages the atoms' charges, and gives any maximum of the density on a bond between two like atoms of a non-metal or metalloid to those atoms.", "The values leave out spin–orbit coupling.", "The remaining notes are on the crystal's structure and ground state.", "The gap in r²SCAN is typically 20 to 30% too narrow, by our tests."], "values": {"mean_charges_e": {"Th": 2.89, "Si": 3.31, "O": -1.55}, "mean_basin_volumes_Å3": {"Th": 16.8, "Si": 2.9, "O": 15.3}}, "structure": {"origin_choice": 2, "cell": {"a": 7.151, "c": 6.328}, "sites": [["Th", "4a", 0, 0.75, 0.125], ["Si", "4b", 0, 0.25, 0.375], ["O", "16h", 0, 0.0738, 0.2098]], "relaxed_in": "r²SCAN", "starting_structure": "a measured one from the Crystallography Open Database"}, "ground_state": {"method": "r²SCAN", "program": "our DFT code", "energy_above_hull_meV_per_atom": 0, "magnetic_order": "none"}, "run_times": {"this_property": ["Our DFT code, r²SCAN single point with Bader charges (12 atoms, 256 k-points): 10 s on 4 vCPUs (AMD EPYC)."]}}